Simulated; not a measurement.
{"formula": "SrRuSbO6", "space_group": "P312", "property": "band gap and magnetic moments under pressure", "method": {"name": "r²SCAN, from cells of slightly less and more volume with the shape and atoms relaxed, at 0 K", "program": "dft", "known_error": "In our tests of r²SCAN on nine mostly stiff crystals without moments, the gap's dE/d ln V was on average 1.0 eV from the measured one and its dE/dP 7 meV per GPa, though a soft crystal's error per GPa can be many times that, and those tests say nothing of a magnet's slopes."}, "notes": ["The slopes leave out spin–orbit coupling, which can change them.", "The remaining notes are on the crystal's structure and ground state.", "The magnetic orders were compared without spin–orbit coupling, which is strong on Ru, and can change which is lowest.", "r²SCAN can choose the wrong magnetic order, or give one to a crystal that really has none."], "caution": "Some of these results are doubtful; see the notes after them.", "structure": {"cell": {"a": 5.244, "c": 5.373}, "sites": [["Sr", "1a", 0, 0, 0], ["Ru", "1d", "1/3", "2/3", 0.5], ["Sb", "1f", "2/3", "1/3", 0.5], ["O", "6l", 0.0053, 0.3781, 0.7024]], "relaxed_in": "r²SCAN", "starting_structure": "a calculated one from the Alexandria database"}, "values": {"gap_slope_with_pressure_meV_per_GPa": -1.6, "gap_slope_with_log_volume_eV": 0.15, "least_direct_gap_slope_with_log_volume_eV": -0.07, "log_moment_slope_with_log_volume": 0.05, "hydrostatic_bulk_modulus_GPa": 92.9}, "ground_state": {"method": "r²SCAN", "program": "dft", "energy_above_hull_meV_per_atom": 22, "band_gap_eV": 1.31, "band_gap_with_spin_orbit_eV": 1.3, "magnetic_order": "antiferromagnetic"}, "notes_on_the_results": {"notes": ["With 2% less and more volume (steps of 0.02 in ln V), and the shape and atoms relaxed, in the same magnetic order, the pressure changes by +1.94 and −1.78 GPa, which is a bulk modulus of 92.9 GPa. Each 1% of volume changes a by 0.15% and c by 0.70%.", "The r²SCAN gap changes by −4 meV when squeezed and by +2 meV when stretched, so dE/d ln V is 0.15 eV and dE/dP is −1.6 meV per GPa.", "The least direct gap changes by +1 meV when squeezed and by −2 meV when stretched, so its dE/d ln V is −0.07 eV and its dE/dP is 0.8 meV per GPa.", "The integral of the spin density's size, which is 0.33 μB per atom, changes by −0.10% when squeezed and by +0.10% when stretched, so d ln m/d ln V is 0.05.", "A slope of under 1 eV in the volume is within the method's error, so even its sign is unsure.", "The remaining notes are on the crystal's structure and ground state.", "A non-collinear magnetic order, of which none was calculated, is likely to be lower.", "Without a U, the gap in r²SCAN of a compound with moments on an open d shell can be several times too narrow."]}, "run_times": {"this_property": ["r²SCAN relaxation in a fixed cell, 7 runs (18 atoms, 144 k-points, spin-polarised): from 13 s (1 step) to 63 s (6 steps) on 16 vCPUs, summing to 4.0 min.", "r²SCAN single point with band energies, 3 runs (18 atoms, 144 k-points, spin-polarised): from 14 s (bands at 43 k-points) to 18 s (bands at 63 k-points) on 16 vCPUs (AMD EPYC), summing to 48 s.", "Together these used 77 vCPU-minutes."]}}